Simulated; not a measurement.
{"formula": "RuGa", "space_group": "Pm-3m", "property": "relaxed structure and ground state", "method": {"name": "B3LYP", "program": "dft", "in_general": "The crystal is relaxed with density functional theory in a plane-wave PAW code, using B3LYP, a hybrid functional that was fitted to molecules, with a fifth of exact exchange, with spin. DFT starts from a learned potential's guess (PET-MAD or PET-OMat) where that lies near the starting structure, and from the starting structure too where the guess goes far. A few collinear magnetic orders are tried wherever a moment survives, and the relaxation keeps the starting symmetry unless such an order lowers it. All this is at 0 K, for perfectly ordered crystals, without zero-point energy, spin–orbit coupling, a Hubbard U or long-range dispersion forces. Here r²SCAN relaxes each crystal first and searches its magnetic orders. B3LYP then relaxes it again on a coarser k-mesh, and its energy is corrected to the usual mesh by the change that r²SCAN shows between the two. In HSE06, where we tested it, that leaves an error of about 2 meV per atom in an insulator, and up to 20 in a metal. Where both functionals give a crystal no moments and a gap of over 0.15 eV, and r²SCAN shows that the coarser mesh displaces its structure, that is corrected in the same way."}, "notes": ["B3LYP began from r²SCAN's result, and ran on a coarser k-mesh. Its energy is corrected to the usual mesh by the change that r²SCAN shows between the two, which in a metal leaves it uncertain by 5 to 20 meV per atom."], "values": {"volume_Å3_per_atom": 14.02, "density_g_per_cm3": 10.11, "formation_energy_eV_per_atom": -0.313, "band_gap_eV": 0.0, "magnetic_order": "none"}, "structure": {"cell": {"a": 3.038}, "sites": [["Ru", "1a", 0, 0, 0], ["Ga", "1b", 0.5, 0.5, 0.5]], "relaxed_in": "B3LYP", "starting_structure": "a measured one from the Crystallography Open Database", "before_relaxation": {"space_group": "Pm-3m", "cell": {"a": 3.01}, "sites": [["Ru", "1a", 0, 0, 0], ["Ga", "1b", 0.5, 0.5, 0.5]]}}, "measured": ["Measured at an unlisted temperature: a = 3.010 Å (Monatshefte für Chemie 94, 838, 1963; COD 1523920). The relaxed volume is 2.8% larger."], "notes_on_the_results": {"notes": ["Relaxed RuGa: space group Pm-3m, 2 atoms in the primitive cell, 14.02 Å³ per atom, 10.11 g/cm³", "Neighbours: Ru has 8 Ga at 2.63 Å and 6 Ru at 3.04 Å. Ga has 8 Ru at 2.63 Å and 6 Ga at 3.04 Å.", "Formation energy: −0.313 eV per atom, from hcp Ru (space group P6_3/mmc) and α-Ga (space group Cmce).", "Magnetism: no moments. No lower state with moments came from a search in r²SCAN, or from a start with high spins in B3LYP.", "r²SCAN had relaxed the crystal to 13.48 Å³ per atom.", "Band gap (B3LYP): none, so it is a metal."]}, "run_times": {"this_calculation": ["r²SCAN single point, 10 runs: from 2 s (2 atoms, 2,048 k-points, light settings) to 35 s (4 atoms, 1,024 k-points, spin-polarised, light settings) on 4 vCPUs, summing to 91 s.", "r²SCAN relaxation, 4 runs (2 atoms): from 6 s (3,456 k-points, 3 steps) to 70 s (8,788 k-points, spin-polarised, 4 steps) on 4 vCPUs (Intel Xeon), summing to 2.5 min.", "B3LYP single point, 3 runs (2 atoms, 1,458 k-points): from 35 s to 66 s (spin-polarised) on 16 vCPUs (AMD EPYC), summing to 2.6 min.", "B3LYP relaxation (2 atoms, 1,458 k-points, 4 steps): 97 s on 16 vCPUs (AMD EPYC).", "Together these used 84 vCPU-minutes."]}}